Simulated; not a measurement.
{"material": "amorphous SiO₂/largely crystalline HfO₂ with an oxide layer of 75% Ta and 25% Y", "family": "dipole layers between amorphous silica and largely crystalline hafnia", "design": {"dopant": "Ta", "codopant": "Y", "share": 25}, "added_cations_1e14_per_cm2": {"Ta": 5.44, "Y": 1.81}, "method": "Learned potentials made this structure. NEP89 quenched the two films, and PET-MAD relaxed them, and then, with every mass set to 25 u, melted the middle of the stack at 5000 K, held it at 3200 K for 4.5 ps, cooled it to 1400 K in 9 ps and then to 100 K, and relaxed it. r²SCAN at 500 eV (PAW, Γ point, dipole correction) then relaxed it for up to 12 steps, towards 0.12 eV/Å. Atoms tagged 0 stayed where the potentials put them, and those tagged 2 moved as one body. The undoped stacks' and crystalline oxides' values were calculated beforehand in the DFT code, with the same PAW files. A threshold shift is the vacuum step of a blank, which is the same stack with a layer of HfO₂, less this stack's.", "check_against_measurements": "This method missed its check: for six elements, differences between mean shifts were 0.32 V off, where 0.25 was allowed and predicting no change gives 0.44. That supports a large change's direction, and not its size. The other quantities are unchecked. Measured with Y alone, in other stacks: −0.14 V for 0.1 nm of its oxide, and −0.22 V for 0.7 nm (Zheng et al., IEEE Transactions on Electron Devices, 2022).", "limits": "There is no silicon channel, gate metal or fixed charge, and the layer was put at the interface by hand. The potentials have no explicit long-range electrostatics. PET-MAD's energies favour large dipoles more than r²SCAN's do, so it probably exaggerates differences between layers. The slab's free faces can set its gap. The melt's height is fixed by an assumed volume for each oxide, which the added thickness mostly repeats.", "note": "This is one small glass. Its step scatters from glass to glass by 0.6 to 1.2 V, depending on the layer, so only the mean of many is a prediction. A state's shares are as the DFT code divides it among the atoms, and another division would give other shares.", "zero_of_the_shifts": "The blank only adds HfO₂ to HfO₂, which should shift nothing, yet its vacuum step lies 0.26 ± 0.05 V from that of the stack with no layer, for an unknown cause. So the zero of these shifts is unsure by about that much, and those from the blank were mostly more negative than the measured ones. This layer's mean shift is negative from the blank and positive from the stack with no layer, so the calculation doesn't show which way it moves a threshold.", "threshold_shift_of_all_cells_V": {"mean": -0.207, "standard_error": 0.069, "cells": 126, "mean_from_the_stack_with_no_layer": 0.056}, "r2SCAN": {"vacuum_step_hafnia_less_silica_eV": -2.132, "slab_gap_eV": 3.88, "highest_filled_state_shares": {"O": 0.96, "Si": 0.01, "Hf": 0.0, "Ta": 0.02, "Y": 0.0}, "lowest_empty_state_shares": {"O": 0.39, "Si": 0.0, "Hf": 0.61, "Ta": 0.0, "Y": 0.0}, "threshold_shift_V": 0.842, "largest_force_left_eV_per_angstrom": 0.08, "dopants": {"Ta": {"effective_coordination_number": 4.44, "oxygen_bond_angstrom": 1.898, "share_of_its_oxygens_on_Si": 0.12, "share_of_its_oxygens_on_Hf": 0.46}, "Y": {"effective_coordination_number": 5.22, "oxygen_bond_angstrom": 2.275, "share_of_its_oxygens_on_Si": 0.08, "share_of_its_oxygens_on_Hf": 0.58}}, "Si_O_Si_bridges": 46, "oxygens_on_one_Si": 4, "O_O_bonds": 0}, "structure_from_the_learned_potentials": {"cell_angstrom": [10.5, 10.5, 30.0], "elements": "O Si O Si O O O Si Si Si Si O O O O O O O Si O O O O O O O O Si Si O O O Si Si Si Si O O O O O Si O Si Si O O Si O O O Si Si Si O O Si O O O O O O O O O O Si Si O O Si O O O Hf Hf O O O O Hf Hf O O Hf O O O Hf Hf O Hf O O O O O O Hf Hf Hf O Hf Hf O O O O O O O O O Hf Hf Hf O O O O Hf Hf O O O Hf O O Hf O Hf Hf O Hf O O O O Hf O O O O O O O O O O O O O Ta O O Ta Ta Y Ta O O Y O O O Ta O O Ta", "tags": "00011100100010000111001100100010110000110000111000011111110011111011111012211122112222122111112111222211121111111112222122222211112121212212222211111111111111111111111111", "positions_angstrom": [[5.39, 8.342, 5.935], [2.246, 3.444, 6.019], [2.34, 6.485, 8.003], [2.057, 8.69, 11.802], [9.074, 5.429, 10.717], [6.063, 9.296, 12.868], [1.194, 2.421, 5.301], [0.856, 8.887, 6.517], [7.741, 4.76, 10.13], [4.861, 2.137, 6.633], [2.404, 6.354, 6.374], [0.125, 1.775, 7.626], [7.716, 10.467, 10.692], [1.341, 10.381, 6.08], [5.27, 7.155, 8.251], [6.27, 3.005, 6.645], [5.158, 4.375, 8.494], [2.985, 3.505, 9.945], [0.408, 0.459, 10.786], [5.453, 6.82, 12.714], [3.773, 2.955, 5.726], [7.704, 4.504, 8.529], [10.042, 3.566, 14.214], [2.406, 3.166, 12.593], [3.962, 6.274, 6.005], [1.108, 8.76, 8.115], [2.307, 7.979, 10.339], [6.443, 4.4, 7.498], [5.823, 9.786, 6.549], [7.312, 9.922, 5.96], [7.043, 1.627, 12.513], [1.628, 7.661, 5.779], [5.431, 5.425, 11.922], [6.453, 2.85, 11.68], [0.986, 2.712, 8.606], [5.941, 8.342, 9.106], [6.418, 5.698, 6.506], [5.719, 9.681, 8.177], [1.631, 10.246, 11.569], [1.125, 7.943, 12.842], [4.353, 1.982, 8.185], [0.433, 1.247, 6.123], [5.031, 0.62, 6.075], [8.786, 10.09, 6.512], [8.261, 0.627, 12.085], [5.216, 8.412, 10.53], [3.539, 8.635, 12.527], [1.553, 7.498, 9.016], [9.752, 8.802, 6.25], [9.444, 0.815, 5.661], [1.853, 4.984, 5.684], [2.625, 4.209, 11.378], [0.072, 5.245, 10.156], [5.067, 8.301, 12.133], [10.068, 9.672, 10.142], [9.779, 1.164, 11.768], [7.189, 9.257, 14.039], [5.262, 2.577, 10.606], [0.121, 3.906, 9.254], [8.699, 10.322, 8.128], [7.59, 8.286, 9.335], [6.43, 5.596, 10.635], [3.865, 5.225, 11.578], [0.246, 6.64, 9.386], [1.104, 1.59, 9.838], [2.088, 3.343, 7.618], [1.249, 5.063, 11.255], [8.533, 9.626, 9.568], [4.446, 3.133, 9.313], [7.719, 3.296, 10.792], [6.358, 9.74, 15.366], [5.295, 6.881, 6.649], [4.629, 0.716, 16.946], [7.835, 0.548, 24.695], [7.507, 9.298, 22.881], [4.74, 5.756, 20.645], [7.543, 0.662, 19.46], [8.618, 5.456, 15.587], [10.276, 0.553, 24.644], [4.978, 9.304, 22.685], [6.107, 0.596, 21.013], [10.248, 6.044, 20.594], [1.145, 4.048, 23.17], [2.584, 4.047, 24.697], [5.026, 7.553, 24.643], [8.981, 5.798, 24.27], [6.088, 4.101, 20.954], [7.835, 4.048, 24.699], [2.258, 2.298, 22.882], [10.252, 2.084, 20.626], [6.025, 2.248, 16.802], [0.889, 0.196, 16.833], [7.297, 4.032, 19.215], [1.006, 0.544, 21.071], [2.585, 0.547, 24.696], [7.05, 2.62, 15.082], [8.952, 0.442, 20.936], [3.699, 0.443, 20.234], [7.507, 2.3, 22.883], [3.73, 5.798, 24.271], [3.73, 9.297, 24.27], [6.395, 4.05, 23.171], [3.582, 5.478, 18.926], [7.456, 7.424, 19.33], [10.383, 9.421, 20.468], [2.257, 9.298, 22.882], [8.556, 2.59, 19.69], [6.138, 7.407, 21.01], [8.311, 7.42, 17.578], [1.051, 5.837, 19.057], [7.522, 3.765, 17.288], [5.566, 7.376, 16.639], [6.0, 5.845, 18.859], [3.483, 2.652, 18.837], [4.626, 2.243, 20.508], [1.144, 0.548, 23.171], [8.981, 2.299, 24.272], [10.276, 4.053, 24.64], [10.23, 2.305, 22.686], [8.498, 5.51, 19.766], [7.836, 7.548, 24.696], [1.145, 7.548, 23.168], [8.98, 9.298, 24.271], [2.585, 7.547, 24.694], [10.229, 9.307, 22.684], [10.229, 5.807, 22.685], [4.851, 9.311, 20.41], [2.96, 6.753, 16.953], [7.499, 0.947, 17.409], [2.373, 7.524, 18.872], [2.257, 5.797, 22.882], [2.115, 3.994, 19.444], [6.395, 7.548, 23.17], [1.334, 9.173, 19.012], [6.394, 0.548, 23.17], [3.457, 4.029, 20.982], [7.508, 5.797, 22.884], [10.276, 7.553, 24.641], [0.952, 2.362, 19.033], [3.73, 2.297, 24.272], [4.98, 2.304, 22.688], [5.025, 4.052, 24.643], [5.026, 0.55, 24.642], [4.979, 5.807, 22.686], [8.361, 10.188, 13.399], [5.962, 4.072, 12.663], [4.944, 4.181, 16.606], [9.041, 9.42, 15.869], [2.096, 5.306, 14.491], [3.981, 8.974, 18.352], [9.04, 7.838, 20.434], [3.519, 9.029, 15.449], [6.044, 2.294, 19.003], [4.63, 5.859, 17.275], [2.092, 2.675, 15.626], [0.97, 7.601, 21.051], [4.896, 9.292, 16.527], [9.576, 0.328, 16.897], [2.5, 0.727, 18.191], [8.611, 3.541, 15.521], [0.625, 4.076, 20.992], [9.579, 2.225, 16.426], [2.048, 7.444, 14.71], [0.228, 7.33, 15.793], [7.795, 7.78, 14.301], [9.346, 10.196, 18.702], [1.488, 3.607, 14.253], [6.547, 9.289, 19.194], [3.647, 7.562, 20.481], [8.914, 7.348, 15.809]]}, "structure_after_r2SCAN": {"cell_angstrom": [10.5, 10.5, 30.0], "elements": "O Si O Si O O O Si Si Si Si O O O O O O O Si O O O O O O O O Si Si O O O Si Si Si Si O O O O O Si O Si Si O O Si O O O Si Si Si O O Si O O O O O O O O O O Si Si O O Si O O O Hf Hf O O O O Hf Hf O O Hf O O O Hf Hf O Hf O O O O O O Hf Hf Hf O Hf Hf O O O O O O O O O Hf Hf Hf O O O O Hf Hf O O O Hf O O Hf O Hf Hf O Hf O O O O Hf O O O O O O O O O O O O O Ta O O Ta Ta Y Ta O O Y O O O Ta O O Ta", "tags": "00011100100010000111001100100010110000110000111000011111110011111011111012211122112222122111112111222211121111111112222122222211112121212212222211111111111111111111111111", "positions_angstrom": [[5.39, 8.342, 5.935], [2.246, 3.444, 6.019], [2.34, 6.485, 8.003], [2.108, 8.708, 11.808], [9.095, 5.415, 10.735], [6.17, 9.263, 12.939], [1.194, 2.421, 5.301], [0.856, 8.887, 6.517], [7.759, 4.774, 10.126], [4.861, 2.137, 6.633], [2.404, 6.354, 6.374], [0.125, 1.775, 7.626], [7.709, 10.524, 10.665], [1.341, 10.381, 6.08], [5.27, 7.155, 8.251], [6.27, 3.005, 6.645], [5.158, 4.375, 8.494], [2.997, 3.511, 9.948], [0.42, 0.472, 10.763], [5.469, 6.838, 12.74], [3.773, 2.955, 5.726], [7.704, 4.504, 8.529], [10.494, 3.803, 14.368], [2.633, 3.278, 12.646], [3.962, 6.274, 6.005], [1.108, 8.76, 8.115], [2.312, 7.987, 10.345], [6.443, 4.4, 7.498], [5.823, 9.786, 6.549], [7.312, 9.922, 5.96], [7.057, 1.66, 12.522], [1.628, 7.661, 5.779], [5.447, 5.472, 11.89], [6.436, 2.867, 11.681], [0.986, 2.712, 8.606], [5.941, 8.342, 9.106], [6.418, 5.698, 6.506], [5.719, 9.681, 8.177], [1.622, 10.247, 11.574], [1.269, 7.948, 12.916], [4.353, 1.982, 8.185], [0.433, 1.247, 6.123], [5.031, 0.62, 6.075], [8.786, 10.09, 6.512], [8.29, 0.701, 12.031], [5.257, 8.43, 10.552], [3.615, 8.725, 12.526], [1.553, 7.498, 9.016], [9.752, 8.802, 6.25], [9.444, 0.815, 5.661], [1.853, 4.984, 5.684], [2.689, 4.263, 11.362], [0.092, 5.232, 10.176], [5.141, 8.335, 12.156], [10.058, 9.682, 10.156], [9.795, 1.253, 11.687], [7.372, 9.322, 14.03], [5.262, 2.567, 10.601], [0.121, 3.906, 9.254], [8.699, 10.322, 8.128], [7.592, 8.297, 9.346], [6.473, 5.644, 10.632], [3.898, 5.332, 11.462], [0.262, 6.632, 9.412], [1.153, 1.58, 9.819], [2.088, 3.343, 7.618], [1.268, 5.037, 11.277], [8.526, 9.643, 9.568], [4.45, 3.13, 9.309], [7.703, 3.317, 10.799], [6.661, 9.925, 15.376], [5.295, 6.881, 6.649], [5.018, 0.92, 17.025], [8.264, 0.764, 24.784], [7.936, 9.514, 22.971], [5.181, 5.975, 20.734], [7.973, 0.874, 19.544], [8.978, 5.664, 15.667], [10.705, 0.769, 24.734], [5.407, 9.52, 22.775], [6.542, 0.825, 21.102], [10.68, 6.259, 20.681], [1.574, 4.264, 23.26], [3.013, 4.263, 24.786], [5.454, 7.768, 24.733], [9.41, 6.014, 24.36], [6.517, 4.308, 21.042], [8.264, 4.264, 24.789], [2.687, 2.514, 22.972], [10.684, 2.304, 20.711], [6.447, 2.428, 16.874], [1.29, 0.361, 16.914], [7.724, 4.239, 19.303], [1.432, 0.761, 21.164], [3.014, 0.763, 24.786], [7.473, 2.828, 15.146], [9.388, 0.65, 21.011], [4.137, 0.658, 20.318], [7.936, 2.515, 22.973], [4.158, 6.013, 24.361], [4.159, 9.512, 24.36], [6.824, 4.265, 23.261], [4.023, 5.696, 19.032], [7.891, 7.633, 19.408], [10.819, 9.635, 20.544], [2.686, 9.514, 22.972], [8.98, 2.803, 19.792], [6.581, 7.61, 21.103], [8.718, 7.637, 17.646], [1.484, 6.052, 19.157], [7.964, 3.931, 17.383], [5.963, 7.606, 16.738], [6.436, 6.053, 18.938], [3.918, 2.871, 18.929], [5.056, 2.458, 20.589], [1.573, 0.764, 23.261], [9.41, 2.514, 24.362], [10.705, 4.269, 24.73], [10.659, 2.521, 22.776], [8.93, 5.711, 19.866], [8.265, 7.764, 24.786], [1.574, 7.764, 23.258], [9.409, 9.514, 24.36], [3.014, 7.762, 24.784], [10.658, 9.523, 22.774], [10.657, 6.023, 22.775], [5.277, 9.527, 20.49], [3.364, 6.945, 17.06], [7.893, 1.114, 17.488], [2.801, 7.743, 18.968], [2.686, 6.013, 22.972], [2.55, 4.214, 19.536], [6.823, 7.764, 23.26], [1.771, 9.394, 19.105], [6.823, 0.763, 23.26], [3.88, 4.243, 21.081], [7.936, 6.013, 22.974], [10.705, 7.769, 24.731], [1.383, 2.581, 19.122], [4.159, 2.513, 24.362], [5.409, 2.52, 22.778], [5.454, 4.268, 24.733], [5.455, 0.766, 24.732], [5.407, 6.023, 22.776], [8.49, 10.241, 13.312], [5.923, 4.1, 12.636], [5.378, 4.389, 16.708], [9.424, 9.632, 15.87], [2.597, 5.477, 14.585], [4.395, 9.192, 18.446], [9.491, 8.046, 20.489], [3.857, 9.204, 15.521], [6.472, 2.505, 19.077], [5.048, 6.069, 17.363], [2.538, 2.83, 15.729], [1.405, 7.814, 21.143], [5.243, 9.492, 16.581], [9.981, 0.494, 16.958], [2.917, 0.954, 18.246], [9.019, 3.746, 15.627], [1.063, 4.289, 21.088], [9.975, 2.386, 16.505], [2.395, 7.61, 14.717], [0.592, 7.504, 15.841], [8.057, 7.906, 14.389], [9.766, 10.388, 18.776], [1.922, 3.788, 14.379], [6.98, 9.494, 19.304], [4.087, 7.777, 20.573], [9.276, 7.564, 15.86]]}, "run_times": ["melt and quench of 2 cells with the learned potential PET-MAD, 64 runs (170 atoms): 2,291 to 6,774 s each on 4 vCPUs (AMD EPYC, Intel Xeon).", "r²SCAN relaxation, 128 runs (170 atoms): 118 to 1,296 s each on 16 vCPUs (AMD EPYC, Intel Xeon).", "HSE06 single point, 4 runs (170 atoms): 442 to 1,157 s each on 16 vCPUs (AMD EPYC)."]}